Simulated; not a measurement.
{"formula": "BiSe2", "space_group": "C2/m", "property": "point defect", "of": {"defect": "Se vacancy", "site": ["Se", "4i", 0.3903, 0, 0.9299]}, "method": {"name": "DD-RSH-CAM supercell at one k-point, with the atoms held where r²SCAN+rVV10 left them after a search in PBEsol, and corrected for its size", "program": "VASP 6.6.1, with our DFT code for the band gap and the permittivities, and pydefect 0.10.1 for the correction", "known_error": "Seven anion vacancies' levels were 0.2 eV from measured ones on average."}, "notes": ["The remaining notes are on the crystal's structure and ground state.", "The ground state's two gaps alone don't show whether spin–orbit coupling has inverted the bands.", "Without spin–orbit coupling, the gap in r²SCAN+rVV10 of a compound of Pb, Bi or Po can be far wider than the real one, as it is in PbTe and Bi₂Te₃.", "With spin–orbit coupling a gap in r²SCAN+rVV10 is usually too narrow, unless the bands are inverted, so it needn't be nearer the real one than the gap without."], "caution": "The crystal's structure or ground state is in some doubt; see the notes after the results.", "values": {"host_band_gap_eV": 1.06, "stable_charges": [0], "transition_levels": []}, "structure": {"cell": {"a": 11.213, "b": 4.103, "c": 8.035, "beta": 107.4}, "sites": [["Bi", "4i", 0.1013, 0, 0.3275], ["Se", "4i", 0.351, 0, 0.3911], ["Se", "4i", 0.3903, 0, 0.9299]], "relaxed_in": "r²SCAN+rVV10", "starting_structure": "a calculated one from the Alexandria database"}, "ground_state": {"method": "r²SCAN+rVV10", "program": "our DFT code", "energy_above_hull_meV_per_atom": 37, "magnetic_order": "none"}, "notes_on_the_results": {"notes": ["Charges from +2 to −2 were calculated, in a supercell of 48 atoms whose images lie 11.5 Å apart. There, at one mean-value k-point, away from Γ, VASP relaxed eight defect structures with PBEsol, and then, with r²SCAN+rVV10, the best at each charge that the defect held. A relaxation stops, often at its first step in the second functional, once it is predicted to gain under 4 meV more in the first or 8 meV in the second, and that gain is counted. One that runs out of steps may have up to 50 meV left. The size correction (after Kumagai and Oba) uses a static permittivity of 13 to 93 by axis. Of two sites it is on the one that is lowest at a charge of 0, by 0.64 eV in PBEsol. Its other charges were started only there, and on another site its levels may differ.", "VASP then ran DD-RSH-CAM on one of the defect's structures and on the perfect cell, with the atoms held. Those are the states that were stable in r²SCAN or might become so, and the hybrid hasn't tested any other charge. The valence-band top is the perfect cell's highest level, moved by r²SCAN's step from its k-point to the true top, and the gap of 1.1 eV is DD-RSH-CAM's by our DFT code. These values leave out spin–orbit coupling, which narrows the ground state's gap by 0.50 eV. DD-RSH-CAM's share of exact exchange falls from 100% at short range to 8% at long range, which is the inverse of the crystal's electronic permittivity, and is half way between at 0.4 Å.", "The defect is neutral at every Fermi level, with no level found in the gap. No positive state was found to be stable in the gap. No negative state was found to be stable in the gap.", "Counting from the valence-band top, the study from r²SCAN+rVV10's energies, in HSE06's gap of 1.0 eV, has no level in the gap.", "At a charge of 0, its nearest Se (at first 2.38 Å away) moves about 0.2 Å inwards.", "The remaining notes are on the crystal's structure and ground state.", "The crystal's relaxation moved far from the starting structure.", "The crystal's relaxation began in space group P-1 with 6 atoms in the primitive cell, and ended within 0.03 Å of the higher symmetry of space group C2/m.", "Another structure of this formula, one from the Materials Project in space group C2/m too but with its atoms arranged differently, lies 22 meV per atom below the crystal."]}, "run_times": {"this_property": ["Our DFT code, r²SCAN DFPT permittivity and Born charges with their ground state (6 atoms, 160 k-points, 972-point k-mesh for the density and further k-points of its own for the field's response): 92 s on 16 vCPUs (AMD EPYC).", "Our DFT code, RPA@r²SCAN dielectric matrix at one q-point with its ground state (6 atoms, 4 k-points, 736 empty bands, 150 eV screening cutoff): 13 s on 16 vCPUs (AMD EPYC).", "Our DFT code, DD-RSH-CAM single point (6 atoms, 105 k-points): 1.9 min on 16 vCPUs (AMD EPYC).", "Our DFT code, DD-RSH-CAM's screened stand-in single point with band energies (6 atoms, 105 k-points, bands at 8 k-points): 3.0 min on 16 vCPUs (AMD EPYC).", "Our DFT code, r²SCAN single point, 2 runs (6 atoms): 9 s (64 k-points) and 16 s (216 k-points) on 4 vCPUs (AMD EPYC).", "Our DFT code, r²SCAN single point with band energies (6 atoms, 160 k-points, bands at 371 k-points): 13 s on 16 vCPUs (AMD EPYC).", "Our DFT code, r²SCAN single point with band energies, 4 runs (6 atoms, 160 k-points): from 15 s (bands at 45 k-points) to 19 s (bands at 15 k-points) on 4 vCPUs (AMD EPYC), summing to 71 s.", "Our DFT code, HSE06 single point with band energies (6 atoms, 105 k-points, bands at 8 k-points): 3.0 min on 16 vCPUs (AMD EPYC).", "Our DFT code, r²SCAN single point with band energies (6 atoms, 120 k-points, bands at 4 k-points): 11 s on 4 vCPUs (AMD EPYC).", "Our DFT code, r²SCAN DFPT Γ-point phonons, permittivity and Born charges with their ground state (6 atoms, 160 k-points, 972-point k-mesh for the density and further k-points of its own for the field's response): 88 s on 16 vCPUs (AMD EPYC).", "pydefect, finite-size charge corrections, 6 runs: 3 to 4 s each on 4 vCPUs (AMD EPYC), summing to 22 s.", "Its runs, timed or not, include those on the perfect crystal, and the semilocal search for the defect's structures."]}}